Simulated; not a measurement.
{"formula": "Na2Cd2O3", "space_group": "P2_1/c", "property": "refractive index and optical absorption", "method": {"name": "r²SCAN by independent particles, moved to HSE06's gap, without excitons, local fields, phonons or spin–orbit coupling", "program": "dft", "known_error": "In our tests on 54 crystals with direct gaps over 1.2 eV, it missed the refractive index measured below the gap by 3% on average, while Abbe numbers were about a quarter too high, and absorption near the edge was often only half the measured."}, "notes": ["The onsets share the error of HSE06's gap. In our tests on 31 oxides and halides of Zn, Cd, Ga, In, Ge, Sn or Sb, HSE06's gap was nearly always narrower than the measured one, by 0.55 eV on average.", "The remaining notes are on the crystal's structure and ground state.", "The gap of an oxide of Zn, Cd, In or tetravalent Sn in r²SCAN is often half the real one."], "caution": "Some of these results are doubtful; see the notes after them.", "values": {"refractive_index_at_long_wavelengths": 2.01, "electronic_permittivity": 4.06, "refractive_index_at_589_nm": 2.26, "refractive_index_at_589_nm_by_polarisation": {"along b": 2.08, "perpendicular to the ab plane": 2.26, "along a": 2.44}, "birefringence_at_long_wavelengths": 0.127, "birefringence_at_589_nm": 0.355, "abbe_number": null, "onset_of_direct_absorption_at_1_per_μm_eV": 1.54, "onset_above_band_gap_eV": 0.03, "onset_of_direct_absorption_at_10_per_μm_eV": 2.55, "direct_absorption_at_589_nm_per_μm": 5.6, "efficiency_of_an_ideal_solar_cell_0.5_μm_thick_by_direct_absorption_percent": 29.7}, "structure": {"cell": {"a": 6.5, "b": 5.999, "c": 6.225, "beta": 118.41}, "sites": [["Na", "4e", 0.0907, 0.1625, 0.3782], ["Cd", "4e", 0.3499, 0.6239, 0.6001], ["O", "2a", 0, 0, 0], ["O", "4e", 0.3132, 0.5444, 0.2224]], "relaxed_in": "r²SCAN", "starting_structure": "a calculated one from the Materials Project"}, "ground_state": {"method": "r²SCAN", "program": "dft", "energy_above_hull_meV_per_atom": 26, "magnetic_order": "none"}, "notes_on_the_results": {"notes": ["Every transition is moved up by 0.86 eV, which makes the least direct gap 1.51 eV, as in HSE06. That is also its band gap.", "The transition across r²SCAN's least direct gap, at Γ, is weak: its Kane energy 2|p|²/m is 0.85 eV, as a mean over polarisations. The first transition at that point whose mean Kane energy is 1 eV or more lies 0.53 eV higher.", "Some polarisation reaches 1 per μm at 1.51 eV, and at 2.03 eV all of them do, a spread of 0.51 eV. The first polarisation lies along b and the last at 27° from c, 90° apart.", "Up to 9 eV, the mean ε₂, smoothed by 0.1 eV, has a peak of 2.2 at 7.7 eV.", "Light of 589 nm lies above the direct gap, so the index there is the real part of a complex one, which we haven't tested and which can change fast with the wavelength. The mean index doesn't rise from 656 nm to 486, where it is 2.20 and 2.15, so it has no Abbe number.", "Sunlight (AM1.5G) offers 28.5 mA/cm² above the band gap of 1.51 eV, of which a film 500 nm thick on a mirror, with no reflection at its front, absorbs 26.6. With only the radiative loss of a perfect absorber with that gap, a film's efficiency would be 29.7%. That is as uncertain as the absorption near the edge.", "The shift exceeds the gap that it corrects, so the strength of the absorption near the edge is uncertain.", "The remaining notes are on the crystal's structure and ground state.", "The crystal lies 26 meV per atom above another structure of this formula, one from our own calculations in space group I4_1md."]}, "run_times": {"this_property": ["HSE06 single point with band energies (14 atoms, 80 k-points, bands at 3 k-points): 22 s on 16 vCPUs (AMD EPYC).", "r²SCAN single point with independent-particle optics (14 atoms, 162 k-points, 121 bands, k·p interpolation between the k-points): 43 s on 4 vCPUs (AMD EPYC).", "r²SCAN single point with independent-particle optics (14 atoms, 162 k-points, 1 k-point for the optics, 19 empty bands): 17 s on 4 vCPUs (AMD EPYC).", "Together these used 9.9 vCPU-minutes."]}}